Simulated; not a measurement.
{"material": "amorphous SiO₂/largely crystalline HfO₂ with an oxide layer of 50% Al and 50% Ga", "family": "dipole layers between amorphous silica and largely crystalline hafnia", "design": {"dopant": "Ga", "codopant": "Al", "share": 50}, "added_cations_1e14_per_cm2": {"Al": 3.63, "Ga": 3.63}, "method": "Learned potentials made this structure. NEP89 quenched the two films, and PET-MAD relaxed them, and then, with every mass set to 25 u, melted the middle of the stack at 5000 K, held it at 3200 K for 4.5 ps, cooled it to 1400 K in 9 ps and then to 100 K, and relaxed it. r²SCAN at 500 eV (PAW, Γ point, dipole correction) then relaxed it for up to 12 steps, towards 0.12 eV/Å. Atoms tagged 0 stayed where the potentials put them, and those tagged 2 moved as one body. The undoped stacks' and crystalline oxides' values were calculated beforehand in the DFT code, with the same PAW files. A threshold shift is the vacuum step of a blank, which is the same stack with a layer of HfO₂, less this stack's.", "check_against_measurements": "This method missed its check: for six elements, differences between mean shifts were 0.32 V off, where 0.25 was allowed and predicting no change gives 0.44. That supports a large change's direction, and not its size. The other quantities are unchecked. Measured with Al alone, in other stacks: +40 mV for each 10¹⁴/cm² (Suarez-Segovia et al., IEEE Electron Device Letters), and +0.12 V for 0.56 nm of its oxide (Zheng et al., IEEE Transactions on Electron Devices, 2022). No measured shift was compared for Ga.", "limits": "There is no silicon channel, gate metal or fixed charge, and the layer was put at the interface by hand. The potentials have no explicit long-range electrostatics. PET-MAD's energies favour large dipoles more than r²SCAN's do, so it probably exaggerates differences between layers. The slab's free faces can set its gap. The melt's height is fixed by an assumed volume for each oxide, which the added thickness mostly repeats.", "note": "This is one small glass. Its step scatters from glass to glass by 0.6 to 1.2 V, depending on the layer, so only the mean of many is a prediction. A state's shares are as the DFT code divides it among the atoms, and another division would give other shares.", "zero_of_the_shifts": "The blank only adds HfO₂ to HfO₂, which should shift nothing, yet its vacuum step lies 0.26 ± 0.05 V from that of the stack with no layer, for an unknown cause. So the zero of these shifts is unsure by about that much, and those from the blank were mostly more negative than the measured ones.", "threshold_shift_of_all_cells_V": {"mean": 0.173, "standard_error": 0.076, "cells": 128, "mean_from_the_stack_with_no_layer": 0.437}, "r2SCAN": {"vacuum_step_hafnia_less_silica_eV": -1.218, "slab_gap_eV": 3.983, "highest_filled_state_shares": {"O": 0.96, "Si": 0.0, "Hf": 0.04, "Al": 0.0, "Ga": 0.0}, "lowest_empty_state_shares": {"O": 0.55, "Si": 0.15, "Hf": 0.11, "Al": 0.02, "Ga": 0.17}, "threshold_shift_V": -0.4, "largest_force_left_eV_per_angstrom": 0.099, "dopants": {"Al": {"effective_coordination_number": 4.38, "oxygen_bond_angstrom": 1.827, "share_of_its_oxygens_on_Si": 0.38, "share_of_its_oxygens_on_Hf": 0.62}, "Ga": {"effective_coordination_number": 3.96, "oxygen_bond_angstrom": 1.882, "share_of_its_oxygens_on_Si": 0.38, "share_of_its_oxygens_on_Hf": 0.56}}, "Si_O_Si_bridges": 40, "oxygens_on_one_Si": 15, "O_O_bonds": 0}, "structure_from_the_learned_potentials": {"cell_angstrom": [10.5, 10.5, 29.0], "elements": "O O O O Si O Si O O O O O Si O O Si Si Si O Si Si O O O Si O Si O O Si O O O Si O O O O O Si Si O O Si O O O O O Si Si O O O O O O Si Si O Si O O O Si Si O O Si O O Si O O Hf Hf O O O O O O O O O Hf Hf O Hf O Hf Hf Hf Hf O O Hf O Hf O O O O O O O O Hf Hf O Hf Hf Hf O O O Hf O O O O O O Hf O Hf O O O O O O Hf Hf O O O Hf O O O O Hf Hf Al O Ga Ga O O Ga O Al O Ga O O Al O O O Al O O", "tags": "10110000110111101011100100001110110111110001000101110100000011100101001011211212112221121211122221221211121222221122222121121111121221211112221211111111111111111111", "positions_angstrom": [[5.642, 10.121, 12.284], [8.443, 6.073, 8.027], [4.193, 8.368, 13.45], [5.385, 4.94, 15.228], [9.724, 2.888, 8.509], [2.887, 0.908, 8.213], [4.263, 3.494, 7.181], [10.034, 6.24, 6.017], [0.829, 9.048, 10.302], [10.075, 0.766, 11.694], [4.219, 4.968, 6.514], [3.326, 8.334, 10.485], [3.504, 1.842, 9.512], [5.231, 6.471, 10.406], [1.028, 4.279, 12.115], [7.697, 0.242, 6.038], [0.793, 0.621, 12.763], [8.454, 5.959, 6.394], [7.314, 1.229, 11.255], [8.688, 3.544, 13.682], [5.111, 9.652, 13.718], [3.634, 6.554, 8.376], [2.22, 6.694, 6.212], [8.803, 3.015, 12.164], [1.938, 1.7, 7.127], [7.77, 4.581, 5.804], [6.352, 8.117, 6.298], [4.83, 7.526, 6.154], [10.035, 6.506, 10.476], [6.024, 0.331, 10.917], [7.684, 5.435, 10.401], [3.028, 2.708, 6.425], [8.911, 8.848, 9.236], [9.09, 5.654, 9.484], [8.655, 2.882, 7.321], [9.164, 1.969, 9.679], [6.323, 9.26, 14.765], [7.741, 5.977, 15.902], [2.516, 2.343, 10.718], [8.848, 1.715, 11.23], [7.491, 9.409, 8.681], [9.236, 10.458, 5.595], [0.541, 7.594, 8.112], [2.018, 8.793, 11.347], [6.641, 9.567, 5.566], [3.904, 3.24, 8.773], [10.012, 4.357, 9.143], [6.535, 9.678, 9.927], [6.643, 8.289, 7.881], [3.666, 6.808, 9.959], [6.442, 5.929, 11.239], [2.025, 10.158, 12.209], [7.672, 0.173, 7.672], [1.638, 7.604, 12.453], [0.144, 10.117, 7.88], [0.609, 8.67, 5.711], [5.844, 3.1, 7.01], [0.024, 8.908, 8.96], [0.727, 7.261, 6.512], [7.322, 1.73, 5.486], [2.216, 3.172, 12.122], [1.558, 2.018, 13.112], [2.63, 5.8, 10.588], [1.306, 0.767, 5.955], [0.179, 10.134, 6.249], [6.542, 9.377, 16.377], [0.671, 2.4, 7.928], [6.309, 5.886, 12.786], [3.73, 6.478, 6.778], [7.495, 7.1, 5.752], [4.789, 1.109, 10.192], [7.357, 3.101, 6.393], [5.8, 3.979, 17.666], [2.269, 1.962, 19.276], [7.381, 7.035, 23.086], [0.709, 3.389, 19.307], [7.132, 3.424, 14.343], [8.529, 1.786, 23.514], [5.09, 1.731, 19.703], [8.855, 3.537, 21.701], [7.724, 10.358, 19.038], [4.885, 9.05, 19.741], [3.279, 5.282, 23.511], [0.881, 3.533, 21.508], [0.842, 8.785, 23.466], [1.194, 0.082, 19.364], [0.388, 9.641, 15.741], [8.53, 8.784, 23.514], [6.688, 4.118, 19.547], [6.13, 3.538, 21.501], [0.476, 7.209, 19.353], [3.945, 3.089, 18.613], [6.134, 6.096, 17.225], [7.381, 3.535, 23.087], [3.285, 8.789, 23.51], [6.089, 8.787, 23.455], [4.721, 8.788, 21.98], [4.114, 6.675, 17.416], [9.973, 8.786, 21.992], [3.284, 1.786, 23.51], [10.286, 2.803, 17.554], [3.6, 3.535, 21.693], [0.068, 10.458, 14.025], [4.674, 4.636, 19.757], [5.13, 10.03, 17.019], [3.605, 7.036, 21.701], [2.074, 8.703, 19.759], [4.72, 1.787, 21.98], [7.384, 0.034, 23.087], [0.84, 1.787, 23.468], [9.972, 1.786, 21.993], [2.134, 3.534, 23.091], [8.64, 1.438, 17.899], [9.975, 8.915, 19.845], [8.853, 7.039, 21.695], [6.084, 5.286, 23.458], [2.134, 7.035, 23.091], [6.131, 7.034, 21.499], [0.883, 7.038, 21.507], [7.212, 5.832, 18.851], [3.604, 0.038, 21.694], [10.29, 10.295, 17.759], [8.112, 9.817, 16.673], [2.139, 0.035, 23.092], [0.284, 5.296, 16.334], [3.556, 8.49, 18.365], [10.439, 5.264, 19.789], [10.272, 1.624, 19.855], [4.334, 2.271, 16.693], [0.836, 5.29, 23.459], [10.132, 7.91, 15.416], [8.527, 5.288, 23.51], [4.718, 5.285, 21.982], [2.277, 5.754, 16.669], [6.088, 1.788, 23.454], [7.947, 2.716, 19.164], [2.263, 4.3, 18.198], [0.74, 3.087, 15.797], [2.635, 10.184, 17.83], [8.857, 0.035, 21.701], [0.883, 0.034, 21.511], [6.132, 0.035, 21.501], [3.444, 0.551, 16.102], [9.968, 5.289, 21.986], [8.85, 9.096, 18.272], [1.542, 1.26, 15.954], [5.992, 0.059, 19.593], [3.746, 4.731, 14.294], [9.746, 2.79, 14.62], [2.828, 6.334, 14.75], [6.069, 3.022, 16.013], [4.32, 0.404, 14.372], [9.461, 6.549, 16.285], [1.688, 7.315, 17.777], [1.013, 5.925, 11.395], [2.257, 9.092, 15.305], [6.511, 8.007, 17.237], [2.645, 7.911, 14.019], [8.749, 5.146, 13.667], [7.338, 1.873, 16.572], [2.535, 3.981, 15.523], [7.074, 5.291, 14.329], [3.586, 3.799, 12.762], [9.423, 7.41, 17.925]]}, "structure_after_r2SCAN": {"cell_angstrom": [10.5, 10.5, 29.0], "elements": "O O O O Si O Si O O O O O Si O O Si Si Si O Si Si O O O Si O Si O O Si O O O Si O O O O O Si Si O O Si O O O O O Si Si O O O O O O Si Si O Si O O O Si Si O O Si O O Si O O Hf Hf O O O O O O O O O Hf Hf O Hf O Hf Hf Hf Hf O O Hf O Hf O O O O O O O O Hf Hf O Hf Hf Hf O O O Hf O O O O O O Hf O Hf O O O O O O Hf Hf O O O Hf O O O O Hf Hf Al O Ga Ga O O Ga O Al O Ga O O Al O O O Al O O", "tags": "10110000110111101011100100001110110111110001000101110100000011100101001011211212112221121211122221221211121222221122222121121111121221211112221211111111111111111111", "positions_angstrom": [[5.57, 10.056, 12.257], [8.443, 6.073, 8.027], [4.064, 8.198, 13.283], [5.239, 4.58, 15.143], [9.724, 2.888, 8.509], [2.887, 0.908, 8.213], [4.263, 3.494, 7.181], [10.034, 6.24, 6.017], [0.804, 9.028, 10.307], [9.976, 0.7, 11.686], [4.219, 4.968, 6.514], [3.279, 8.288, 10.468], [3.481, 1.831, 9.497], [5.212, 6.454, 10.418], [0.998, 4.196, 12.076], [7.697, 0.242, 6.038], [0.692, 0.487, 12.742], [8.454, 5.959, 6.394], [7.264, 1.222, 11.271], [8.625, 3.393, 13.614], [4.969, 9.477, 13.622], [3.634, 6.554, 8.376], [2.22, 6.694, 6.212], [8.797, 3.052, 12.043], [1.938, 1.7, 7.127], [7.77, 4.581, 5.804], [6.352, 8.117, 6.298], [4.83, 7.526, 6.154], [10.022, 6.486, 10.475], [5.982, 0.316, 10.922], [7.665, 5.416, 10.377], [3.028, 2.708, 6.425], [8.908, 8.843, 9.229], [9.078, 5.644, 9.481], [8.655, 2.882, 7.321], [9.144, 1.935, 9.643], [6.132, 9.011, 14.681], [7.5, 5.729, 15.841], [2.396, 2.241, 10.642], [8.802, 1.694, 11.19], [7.491, 9.409, 8.681], [9.236, 10.458, 5.595], [0.541, 7.594, 8.112], [1.979, 8.719, 11.349], [6.641, 9.567, 5.566], [3.904, 3.24, 8.773], [10.012, 4.357, 9.143], [6.523, 9.696, 9.912], [6.643, 8.289, 7.881], [3.648, 6.77, 9.959], [6.413, 5.856, 11.218], [1.97, 10.078, 12.21], [7.672, 0.173, 7.672], [1.559, 7.493, 12.401], [0.144, 10.117, 7.88], [0.609, 8.67, 5.711], [5.844, 3.1, 7.01], [0.024, 8.908, 8.96], [0.727, 7.261, 6.512], [7.322, 1.73, 5.486], [2.118, 3.028, 12.064], [1.439, 1.902, 13.082], [2.633, 5.732, 10.579], [1.306, 0.767, 5.955], [0.179, 10.134, 6.249], [6.385, 9.148, 16.282], [0.671, 2.4, 7.928], [6.27, 5.719, 12.754], [3.73, 6.478, 6.778], [7.495, 7.1, 5.752], [4.756, 1.118, 10.209], [7.357, 3.101, 6.393], [5.572, 3.707, 17.581], [1.965, 1.575, 19.142], [7.023, 6.586, 22.908], [0.394, 2.981, 19.127], [7.062, 3.211, 14.167], [8.171, 1.336, 23.336], [4.739, 1.289, 19.538], [8.497, 3.087, 21.523], [7.425, 9.982, 18.855], [4.567, 8.594, 19.594], [2.921, 4.832, 23.334], [0.523, 3.083, 21.33], [0.484, 8.335, 23.289], [0.927, -0.28, 19.239], [0.261, 9.311, 15.646], [8.172, 8.334, 23.336], [6.439, 3.778, 19.437], [5.772, 3.088, 21.324], [0.078, 6.766, 19.177], [3.667, 2.728, 18.514], [5.94, 5.846, 17.182], [7.023, 3.086, 22.91], [2.927, 8.339, 23.333], [5.731, 8.337, 23.278], [4.363, 8.338, 21.803], [3.881, 6.312, 17.305], [9.615, 8.336, 21.814], [2.926, 1.336, 23.332], [10.013, 2.42, 17.368], [3.242, 3.086, 21.515], [-0.008, 10.228, 13.965], [4.384, 4.269, 19.639], [5.098, 9.923, 16.987], [3.247, 6.587, 21.523], [1.667, 8.287, 19.668], [4.362, 1.338, 21.803], [7.026, -0.415, 22.91], [0.482, 1.338, 23.291], [9.614, 1.337, 21.815], [1.776, 3.085, 22.913], [8.367, 1.071, 17.716], [9.562, 8.443, 19.686], [8.495, 6.589, 21.518], [5.726, 4.837, 23.28], [1.776, 6.586, 22.914], [5.773, 6.585, 21.322], [0.525, 6.589, 21.329], [6.958, 5.532, 18.813], [3.246, -0.411, 21.516], [10.102, 9.892, 17.639], [7.971, 9.55, 16.505], [1.781, -0.414, 22.915], [0.104, 4.938, 16.151], [3.142, 8.004, 18.35], [10.075, 4.82, 19.609], [9.948, 1.209, 19.664], [4.102, 2.001, 16.615], [0.478, 4.84, 23.282], [10.034, 7.586, 15.229], [8.169, 4.839, 23.333], [4.36, 4.836, 21.805], [2.084, 5.392, 16.52], [5.73, 1.339, 23.277], [7.635, 2.354, 18.96], [1.966, 3.882, 18.008], [0.602, 2.74, 15.676], [2.455, 9.759, 17.765], [8.499, -0.414, 21.524], [0.525, -0.415, 21.334], [5.774, -0.415, 21.323], [3.315, 0.22, 16.089], [9.61, 4.839, 21.809], [8.572, 8.711, 18.105], [1.413, 0.928, 15.923], [5.656, -0.379, 19.344], [3.619, 4.452, 14.194], [9.63, 2.488, 14.469], [2.735, 6.063, 14.631], [5.84, 2.775, 15.925], [4.137, 0.164, 14.333], [9.287, 6.193, 15.999], [1.409, 6.856, 17.698], [0.997, 5.842, 11.354], [2.164, 8.776, 15.268], [6.326, 7.772, 17.143], [2.577, 7.658, 13.946], [8.725, 4.993, 13.805], [7.107, 1.59, 16.36], [2.374, 3.672, 15.356], [6.939, 5.027, 14.278], [3.539, 3.559, 12.654], [9.173, 7.041, 17.667]]}, "run_times": ["melt and quench of 2 cells with the learned potential PET-MAD, 64 runs (164 atoms): 2,013 to 5,082 s each on 4 vCPUs (AMD EPYC, Intel Xeon).", "r²SCAN relaxation, 128 runs (164 atoms): 107 to 628 s each on 16 vCPUs (AMD EPYC, Intel Xeon).", "HSE06 single point, 4 runs (164 atoms): 346 to 918 s each on 16 vCPUs (AMD EPYC, Intel Xeon)."]}